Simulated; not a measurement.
{"formula": "ZrRhSi", "space_group": "Pnma", "property": "relaxed structure and formation energy", "method": {"name": "r²SCAN", "program": "dft", "known_error": "On alloys and other crystals with few anions or none in our tests, it missed measured formation enthalpies by 0.05 eV per atom and volumes by 1.5% on average."}, "notes": ["A learned potential took the relaxation's first steps, and DFT finished it. No distortion of lower symmetry was looked for, except any that an order of spins or orbitals brings, so the crystal may be unstable against one.", "The hull is built from a list of measured and predicted phases of these elements, in the same method. Most of those were relaxed by a learned potential and then loosely by DFT, which in a few left the potential's cell as it was.", "In our tests the cohesive energies of 22 transition metals missed by 0.4 eV per atom on average, and a compound carries its elements' errors in proportion.", "The states at the Fermi level are averaged over about 0.1 eV.", "The formation energy is relative to ω-Zr (lower in r²SCAN than its usual form), fcc Rh and diamond Si.", "Our list of phases has no other structure of this formula, so none was compared."], "values": {"formation_energy_eV_per_atom": -1.159, "energy_above_hull_meV_per_atom": 0, "cohesive_energy_eV_per_atom": 6.43, "band_gap_eV": 0.0, "states_at_fermi_level_per_eV_per_atom": 0.61, "unenhanced_sommerfeld_coefficient_mJ_per_K2_per_mol_of_atoms": 1.43, "density_g_per_cm3": 7.69, "volume_Å3_per_atom": 16.0, "magnetic_order": "none", "dimensions_of_bonding": 3, "is_polar": false, "nearest_neighbours_Å": {"Rh–Si": 2.43, "Zr–Si": 2.81}, "neighbours": {"Zr": "5 Si at 2.81 Å, 6 Rh (2 at 2.90, 1 at 2.95 and 3 at 3.08 Å) and 4 Zr (2 at 3.41 and 2 at 3.42 Å)", "Rh": "4 Si (2 at 2.43, 1 at 2.46 and 1 at 2.52 Å), 6 Zr (2 at 2.90, 1 at 2.95 and 3 at 3.08 Å) and 2 Rh at 2.93 Å [distorted cuboctahedron]", "Si": "4 Rh (2 at 2.43, 1 at 2.46 and 1 at 2.52 Å) and 5 Zr at 2.81 Å"}, "shortest_distances_of_other_pairs_Å": {"Si–Si": 3.86}, "lowest_mixture_of_other_formulas": [{"formula": "Zr3Rh2Si3", "space_group": "Cmcm", "share_of_atoms": 0.627, "formation_energy_eV_per_atom": -1.098, "structure_is_by_analogy": true}, {"formula": "Zr3Rh4Si4", "space_group": "Immm", "share_of_atoms": 0.216, "formation_energy_eV_per_atom": -1.097, "structure_is_from": "Alexandria"}, {"formula": "Zr2Rh5Si", "space_group": "Pbam", "share_of_atoms": 0.157, "formation_energy_eV_per_atom": -0.973, "structure_is_by_analogy": true}], "energy_above_that_mixture_meV_per_atom": -81}, "measured": ["Measured: band gap 0 eV (Co2P type, a metal, no gap)."], "structure": {"cell": {"a": 6.576, "b": 3.929, "c": 7.431}, "sites": [["Zr", "4c", 0.0176, 0.25, 0.1867], ["Rh", "4c", 0.1471, 0.25, 0.5669], ["Si", "4c", 0.2762, 0.25, 0.8859]], "relaxed_in": "r²SCAN", "before_relaxation": {"source": "a calculated one from the Open Quantum Materials Database", "space_group": "Pnma", "cell": {"a": 6.597, "b": 3.944, "c": 7.482}, "sites": [["Zr", "4c", 0.0186, 0.25, 0.1847], ["Rh", "4c", 0.1483, 0.25, 0.5656], ["Si", "4c", 0.2756, 0.25, 0.8839]]}}, "notes_on_the_results": {"notes": ["The relaxed crystal is itself among the listed phases, one built by analogy with a form of ZrIrSi.", "No lower state came from starting with parallel or opposed spins."]}, "run_times": {"relaxation_and_ground_state": ["The learned potential PET-MAD, first guess at the structure, which DFT may not use (12 atoms): 15 s on 4 vCPUs (Intel Xeon).", "r²SCAN single point, 9 runs (12 atoms): from 6 s (192 k-points, light settings) to 2.1 min (168 k-points, spin-polarised, light settings) on 4 vCPUs, summing to 6.3 min.", "r²SCAN single point, 3 runs (spin-polarised, light settings): from 19 s (12 atoms, 168 k-points) to 24 s (24 atoms, 96 k-points) on 16 vCPUs (AMD EPYC), summing to 65 s.", "r²SCAN relaxation (12 atoms, 224 k-points, 6 steps): 19 s on 16 vCPUs (AMD EPYC).", "r²SCAN single point with band energies (12 atoms, 224 k-points, bands at 204 k-points): 29 s on 4 vCPUs (AMD EPYC 9R45).", "Together these used 51 vCPU-minutes."]}}